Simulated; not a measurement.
{"material": "amorphous SiO₂/largely crystalline HfO₂ with an oxide layer of 75% Mg and 25% Li", "family": "dipole layers between amorphous silica and largely crystalline hafnia", "design": {"dopant": "Mg", "codopant": "Li", "share": 25}, "added_cations_1e14_per_cm2": {"Li": 1.81, "Mg": 5.44}, "method": "Learned potentials made this structure. NEP89 quenched the two films, and PET-MAD relaxed them, and then, with every mass set to 25 u, melted the middle of the stack at 5000 K, held it at 3200 K for 4.5 ps, cooled it to 1400 K in 9 ps and then to 100 K, and relaxed it. r²SCAN at 500 eV (PAW, Γ point, dipole correction) then relaxed it for up to 12 steps, towards 0.12 eV/Å. Atoms tagged 0 stayed where the potentials put them, and those tagged 2 moved as one body. The undoped stacks' and crystalline oxides' values were calculated beforehand in the DFT code, with the same PAW files. A threshold shift is the vacuum step of a blank, which is the same stack with a layer of HfO₂, less this stack's.", "check_against_measurements": "This method missed its check: for six elements, differences between mean shifts were 0.32 V off, where 0.25 was allowed and predicting no change gives 0.44. That supports a large change's direction, and not its size. The other quantities are unchecked. No measured shift was compared for Li.", "limits": "There is no silicon channel, gate metal or fixed charge, and the layer was put at the interface by hand. The potentials have no explicit long-range electrostatics. PET-MAD's energies favour large dipoles more than r²SCAN's do, so it probably exaggerates differences between layers. The slab's free faces can set its gap. The melt's height is fixed by an assumed volume for each oxide, which the added thickness mostly repeats.", "note": "This is one small glass. Its step scatters from glass to glass by 0.6 to 1.2 V, depending on the layer, so only the mean of many is a prediction. A state's shares are as the DFT code divides it among the atoms, and another division would give other shares.", "zero_of_the_shifts": "The blank only adds HfO₂ to HfO₂, which should shift nothing, yet its vacuum step lies 0.26 ± 0.05 V from that of the stack with no layer, for an unknown cause. So the zero of these shifts is unsure by about that much, and those from the blank were mostly more negative than the measured ones.", "threshold_shift_of_all_cells_V": {"mean": -0.521, "standard_error": 0.086, "cells": 126, "mean_from_the_stack_with_no_layer": -0.262}, "r2SCAN": {"vacuum_step_hafnia_less_silica_eV": -1.557, "slab_gap_eV": 3.915, "highest_filled_state_shares": {"O": 0.94, "Si": 0.0, "Hf": 0.0, "Mg": 0.05, "Li": 0.0}, "lowest_empty_state_shares": {"O": 0.46, "Si": 0.01, "Hf": 0.5, "Mg": 0.02, "Li": 0.01}, "threshold_shift_V": 0.809, "largest_force_left_eV_per_angstrom": 0.117, "dopants": {"Li": {"effective_coordination_number": 2.48, "oxygen_bond_angstrom": 1.897, "share_of_its_oxygens_on_Si": 0.6, "share_of_its_oxygens_on_Hf": 0.6}, "Mg": {"effective_coordination_number": 3.92, "oxygen_bond_angstrom": 1.99, "share_of_its_oxygens_on_Si": 0.41, "share_of_its_oxygens_on_Hf": 0.55}}, "Si_O_Si_bridges": 45, "oxygens_on_one_Si": 8, "O_O_bonds": 0}, "structure_from_the_learned_potentials": {"cell_angstrom": [10.5, 10.5, 28.0], "elements": "O Si Si O Si Si O O O O O O O O Si Si O Si O O Si O Si O O O O O O O O O Si Si Si Si O Si O O O O O O O O O Si Si Si O O Si O Si Si Si O O Si O Si O O O O O O O O Si O O O O Hf O Hf Hf O O Hf O O Hf O O O O O O O O O Hf O O O O Hf Hf O Hf Hf Hf O O Hf O Hf O O Hf Hf Hf O Hf O Hf Hf O Hf O O O O O O O O O O O O Hf O O Hf O O Hf Hf O O Mg O Li Mg Mg Li O O Mg O O O Mg O Mg", "tags": "001111010100100111101010100001111000001110011111100001000101111000001001212112212111211222221112121212211222212222211212111111122121111222211212111111111111111", "positions_angstrom": [[3.792, 8.636, 7.77], [7.759, 6.128, 6.037], [9.209, 1.034, 9.414], [6.191, 8.379, 12.631], [0.064, 8.675, 9.01], [2.459, 8.998, 11.013], [2.529, 9.743, 5.841], [4.261, 5.103, 9.956], [0.84, 8.974, 7.644], [9.588, 7.377, 9.077], [9.82, 1.981, 8.173], [0.315, 0.647, 6.153], [1.05, 8.423, 10.235], [5.934, 2.507, 5.747], [5.158, 8.145, 8.512], [4.544, 0.698, 12.14], [8.668, 3.47, 11.806], [3.146, 1.156, 9.212], [3.166, 1.536, 12.393], [5.305, 6.587, 8.129], [10.03, 2.464, 12.049], [7.894, 6.068, 7.648], [4.738, 5.084, 11.488], [7.062, 10.428, 5.701], [6.769, 3.047, 9.734], [6.581, 5.103, 5.589], [7.075, 1.338, 7.899], [5.059, 8.904, 5.464], [7.426, 7.683, 5.628], [5.915, 8.405, 10.049], [3.616, 7.977, 10.408], [5.364, 1.127, 10.822], [7.574, 4.03, 10.699], [0.003, 4.905, 6.176], [1.467, 10.311, 6.926], [2.9, 5.617, 5.97], [6.392, 8.9, 7.769], [5.436, 4.038, 6.054], [3.645, 4.056, 12.114], [4.627, 6.595, 12.118], [7.662, 0.707, 10.015], [0.161, 3.307, 6.023], [8.515, 2.015, 5.85], [6.375, 4.757, 11.594], [1.83, 8.598, 12.478], [10.028, 1.545, 10.699], [2.769, 2.538, 10.022], [6.531, 5.278, 15.727], [6.189, 1.52, 9.35], [7.073, 1.446, 6.281], [10.377, 5.223, 7.775], [4.625, 1.343, 8.478], [3.629, 8.592, 6.134], [8.546, 5.08, 9.895], [6.535, 8.962, 6.13], [9.963, 1.967, 6.553], [4.356, 5.309, 8.394], [1.04, 3.179, 11.99], [9.2, 5.596, 5.455], [2.602, 2.857, 11.619], [2.706, 10.44, 10.229], [4.984, 8.192, 11.45], [9.527, 9.926, 9.168], [1.372, 5.433, 5.502], [4.016, 4.548, 5.383], [2.956, 5.472, 7.596], [5.168, 4.098, 7.67], [2.117, 0.875, 8.0], [9.791, 1.764, 13.441], [3.246, 7.139, 5.563], [9.157, 5.873, 8.628], [5.919, 4.122, 16.778], [4.419, 7.583, 22.617], [4.561, 3.945, 18.967], [0.922, 10.397, 22.572], [6.224, 0.263, 18.535], [4.427, 9.27, 18.915], [0.921, 3.778, 21.082], [4.422, 9.029, 21.095], [10.001, 6.047, 13.237], [6.173, 5.192, 20.6], [4.433, 8.148, 17.224], [7.945, 4.582, 18.845], [5.404, 0.882, 13.484], [4.42, 3.777, 21.084], [10.356, 4.508, 16.586], [7.928, 9.245, 18.874], [6.173, 10.442, 20.61], [0.92, 5.143, 22.557], [7.919, 10.397, 22.571], [7.923, 5.144, 22.557], [2.671, 5.191, 20.601], [2.663, 1.446, 16.887], [8.411, 7.608, 14.976], [2.616, 0.138, 18.503], [7.918, 2.339, 22.613], [4.152, 9.579, 12.048], [7.918, 7.584, 22.615], [6.663, 6.552, 16.907], [6.17, 6.439, 22.187], [8.035, 8.384, 16.786], [4.419, 2.337, 22.615], [0.921, 9.031, 21.097], [1.029, 2.785, 17.252], [9.791, 6.075, 15.141], [2.672, 2.663, 20.8], [9.671, 7.916, 20.805], [7.921, 9.03, 21.096], [9.67, 10.443, 20.615], [6.045, 5.265, 18.513], [6.17, 7.916, 20.804], [2.67, 10.444, 20.612], [9.67, 6.438, 22.187], [9.669, 1.196, 22.196], [2.67, 6.439, 22.187], [0.882, 9.35, 18.977], [9.866, 5.261, 18.434], [0.921, 2.339, 22.612], [9.618, 0.374, 18.452], [6.17, 1.192, 22.194], [4.405, 1.312, 18.79], [0.754, 8.051, 17.361], [7.709, 10.133, 14.932], [0.94, 1.34, 18.763], [2.738, 3.962, 17.026], [1.107, 6.475, 18.467], [0.866, 7.367, 15.473], [9.67, 2.664, 20.801], [4.425, 10.395, 22.569], [4.584, 8.661, 15.161], [4.422, 5.143, 22.557], [9.731, 9.495, 16.895], [4.312, 6.45, 18.178], [0.814, 3.906, 18.957], [5.753, 10.392, 15.117], [9.672, 5.191, 20.599], [6.169, 2.664, 20.801], [7.92, 3.778, 21.082], [2.671, 7.917, 20.805], [6.176, 9.287, 17.02], [4.301, 2.719, 17.305], [2.671, 1.194, 22.195], [7.849, 1.329, 18.546], [0.921, 7.583, 22.616], [5.159, 7.275, 13.906], [9.344, 6.938, 17.371], [1.998, 8.4, 14.306], [9.182, 1.02, 15.051], [7.846, 9.203, 10.379], [8.305, 4.888, 13.155], [7.963, 4.932, 15.078], [2.609, 8.998, 17.091], [0.073, 7.656, 12.088], [9.955, 1.614, 16.71], [8.967, 8.67, 11.821], [5.388, 5.649, 14.72], [7.972, 8.714, 13.408], [5.602, 1.258, 16.524], [2.691, 5.268, 18.582]]}, "structure_after_r2SCAN": {"cell_angstrom": [10.5, 10.5, 28.0], "elements": "O Si Si O Si Si O O O O O O O O Si Si O Si O O Si O Si O O O O O O O O O Si Si Si Si O Si O O O O O O O O O Si Si Si O O Si O Si Si Si O O Si O Si O O O O O O O O Si O O O O Hf O Hf Hf O O Hf O O Hf O O O O O O O O O Hf O O O O Hf Hf O Hf Hf Hf O O Hf O Hf O O Hf Hf Hf O Hf O Hf Hf O Hf O O O O O O O O O O O O Hf O O Hf O O Hf Hf O O Mg O Li Mg Mg Li O O Mg O O O Mg O Mg", "tags": "001111010100100111101010100001111000001110011111100001000101111000001001212112212111211222221112121212211222212222211212111111122121111222211212111111111111111", "positions_angstrom": [[3.792, 8.636, 7.77], [7.759, 6.128, 6.037], [9.244, 1.025, 9.414], [6.417, 8.402, 12.526], [0.087, 8.656, 9.007], [2.535, 9.004, 10.907], [2.529, 9.743, 5.841], [4.263, 5.137, 9.965], [0.84, 8.974, 7.644], [9.594, 7.38, 9.064], [9.82, 1.981, 8.173], [0.315, 0.647, 6.153], [1.16, 8.354, 10.155], [5.934, 2.507, 5.747], [5.158, 8.145, 8.512], [4.67, 0.721, 12.132], [8.767, 3.476, 11.812], [3.163, 1.178, 9.193], [3.29, 1.556, 12.406], [5.305, 6.587, 8.129], [10.122, 2.439, 12.027], [7.894, 6.068, 7.648], [4.791, 5.129, 11.484], [7.062, 10.428, 5.701], [6.851, 3.042, 9.738], [6.581, 5.103, 5.589], [7.075, 1.338, 7.899], [5.059, 8.904, 5.464], [7.426, 7.683, 5.628], [6.019, 8.383, 10.014], [3.749, 8.037, 10.348], [5.421, 1.149, 10.788], [7.625, 4.03, 10.724], [0.003, 4.905, 6.176], [1.467, 10.311, 6.926], [2.9, 5.617, 5.97], [6.392, 8.9, 7.769], [5.436, 4.038, 6.054], [3.703, 4.096, 12.131], [4.716, 6.66, 12.114], [7.707, 0.686, 9.999], [0.161, 3.307, 6.023], [8.515, 2.015, 5.85], [6.407, 4.764, 11.567], [1.959, 8.694, 12.39], [10.094, 1.538, 10.679], [2.816, 2.549, 10.033], [7.034, 5.474, 15.627], [6.225, 1.531, 9.339], [7.073, 1.446, 6.281], [10.377, 5.223, 7.775], [4.625, 1.343, 8.478], [3.629, 8.592, 6.134], [8.58, 5.093, 9.915], [6.535, 8.962, 6.13], [9.963, 1.967, 6.553], [4.356, 5.309, 8.394], [1.125, 3.165, 11.997], [9.2, 5.596, 5.455], [2.692, 2.868, 11.631], [2.765, 10.464, 10.225], [5.124, 8.233, 11.422], [9.589, 9.925, 9.183], [1.372, 5.433, 5.502], [4.016, 4.548, 5.383], [2.956, 5.472, 7.596], [5.168, 4.098, 7.67], [2.117, 0.875, 8.0], [9.925, 1.706, 13.406], [3.246, 7.139, 5.563], [9.157, 5.873, 8.628], [6.415, 4.351, 16.705], [4.879, 7.974, 22.513], [5.015, 4.277, 18.863], [1.382, 10.788, 22.468], [6.673, 0.586, 18.421], [4.851, 9.63, 18.837], [1.381, 4.168, 20.978], [4.882, 9.42, 20.991], [10.422, 6.106, 13.164], [6.633, 5.583, 20.496], [4.814, 8.465, 17.189], [8.421, 4.901, 18.77], [5.605, 0.979, 13.42], [4.88, 4.168, 20.98], [10.826, 4.834, 16.517], [8.404, 9.607, 18.746], [6.633, 10.833, 20.506], [1.38, 5.534, 22.453], [8.379, 10.788, 22.467], [8.383, 5.535, 22.453], [3.131, 5.582, 20.497], [3.106, 1.766, 16.782], [8.882, 7.822, 14.872], [3.05, 0.499, 18.403], [8.378, 2.73, 22.509], [4.34, 9.603, 12.065], [8.378, 7.975, 22.512], [7.156, 6.768, 16.767], [6.63, 6.83, 22.083], [8.441, 8.666, 16.639], [4.879, 2.728, 22.511], [1.381, 9.422, 20.993], [1.486, 3.122, 17.161], [10.254, 6.308, 15.054], [3.132, 3.054, 20.696], [10.131, 8.307, 20.701], [8.381, 9.421, 20.992], [10.13, 10.834, 20.511], [6.516, 5.554, 18.404], [6.63, 8.307, 20.7], [3.13, 10.834, 20.509], [10.13, 6.829, 22.083], [10.129, 1.587, 22.092], [3.13, 6.83, 22.083], [1.273, 9.719, 18.848], [10.332, 5.615, 18.349], [1.381, 2.73, 22.508], [10.062, 0.715, 18.339], [6.63, 1.583, 22.09], [4.851, 1.662, 18.698], [1.166, 8.396, 17.246], [8.017, 10.23, 14.861], [1.392, 1.709, 18.686], [3.209, 4.287, 16.921], [1.586, 6.837, 18.337], [1.295, 7.65, 15.383], [10.13, 3.055, 20.697], [4.885, 10.786, 22.465], [4.982, 8.82, 15.121], [4.882, 5.534, 22.453], [10.12, 9.862, 16.677], [4.792, 6.761, 18.098], [1.295, 4.277, 18.86], [6.093, 10.587, 15.058], [10.131, 5.582, 20.496], [6.629, 3.055, 20.697], [8.379, 4.169, 20.978], [3.131, 8.308, 20.701], [6.578, 9.529, 16.971], [4.756, 3.033, 17.2], [3.13, 1.585, 22.091], [8.287, 1.664, 18.415], [1.381, 7.974, 22.512], [5.419, 7.371, 13.868], [9.784, 7.298, 17.324], [2.325, 8.642, 14.16], [9.642, 0.981, 15.113], [7.91, 9.161, 10.357], [8.851, 4.932, 13.13], [8.475, 5.124, 15.018], [3.021, 9.346, 17.011], [0.266, 7.694, 12.008], [10.43, 1.927, 16.617], [9.158, 8.667, 11.718], [5.904, 5.762, 14.582], [8.202, 8.808, 13.309], [6.012, 1.494, 16.426], [3.147, 5.591, 18.478]]}, "run_times": ["melt and quench of 2 cells with the learned potential PET-MAD, 64 runs (159 atoms): 2,486 to 4,878 s each on 4 vCPUs (AMD EPYC, Intel Xeon).", "r²SCAN relaxation, 127 runs (159 atoms): 87 to 1,360 s each on 16 vCPUs (AMD EPYC, Intel Xeon).", "HSE06 single point, 4 runs (159 atoms): 569 to 758 s each on 16 vCPUs (Intel Xeon)."]}